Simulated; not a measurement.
{"formula": "Mg2NiAu4", "space_group": "I4/mmm", "property": "band gap", "method": {"name": "HSE06, without phonons or spin–orbit coupling", "program": "dft", "known_error": "In our tests HSE06 closed several narrow gaps, of up to 0.3 eV, and an optical one of 0.75 eV. A zero can also be false where the real crystal has a lower symmetry."}, "values": {"band_gap_eV": 0.0, "band_gap_with_spin_orbit_eV": null}, "structure": {"cell": {"a": 5.576, "c": 7.798}, "sites": [["Mg", "4c", 0, 0.5, 0], ["Ni", "2a", 0, 0, 0], ["Au", "8f", 0.25, 0.25, 0.25]], "relaxed_in": "r²SCAN", "starting_structure": "a calculated one from the Alexandria database"}, "ground_state": {"method": "r²SCAN", "program": "dft", "energy_above_hull_meV_per_atom": 72, "band_gap_eV": 0.0, "band_gap_with_spin_orbit_eV": 0.0, "magnetic_order": "none"}, "notes_on_the_results": {"notes": ["HSE06 with spin–orbit coupling wasn't run, since so plain a metal would have no gap with it either."]}, "run_times": {"this_property": ["HSE06 single point with band energies (7 atoms, 5×5×5 k-mesh, bands at 8 k-points): 22 s on 16 vCPUs (AMD EPYC)."]}}